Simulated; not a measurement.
{"formula": "Ca2Ag2Au3", "space_group": "C2/m", "property": "Mössbauer parameters", "of": {"nucleus": "197Au"}, "method": {"name": "r²SCAN", "program": "dft", "known_error": "Those of linear gold(I) were 11 to 38% too small, and those of square-planar gold(III) up to 1.9 mm/s off, most of all where the measured one is near zero."}, "notes": ["Spin–orbit coupling is left out, which can move the gradients at and beside Au. In our tests it moved some heavy elements' by next to nothing, and Bi's in Bi₂Se₃ by over half.", "The line was fitted to shifts from −1.47 to +2.45 mm/s, so one outside that range may be further off."], "values": {"sites": {"Au1": {"isomer_shift_mm_per_s": null, "quadrupole_splitting_mm_per_s": 2.62, "Vzz_1e21_V_per_m2": 24.1, "asymmetry": 0.38, "Vzz_axis": "at 84° to its shortest bond (to Au)"}, "Au2": {"isomer_shift_mm_per_s": null, "quadrupole_splitting_mm_per_s": 2.76, "Vzz_1e21_V_per_m2": 25.6, "asymmetry": 0.32, "Vzz_axis": "at 84° to its shortest bond (to Ag)"}}}, "structure": {"cell": {"a": 10.104, "b": 4.439, "c": 7.108, "beta": 108.58}, "sites": [["Ca", "4i", 0.3647, 0, 0.2237], ["Ag", "4i", 0.1158, 0, 0.4331], ["Au", "2a", 0, 0, 0], ["Au", "4i", 0.3406, 0, 0.787]], "relaxed_in": "r²SCAN", "starting_structure": "a calculated one from the Alexandria database"}, "ground_state": {"method": "r²SCAN", "program": "dft", "energy_above_hull_meV_per_atom": 36, "magnetic_order": "none"}, "notes_on_the_results": {"notes": ["The parameters are for atoms at rest. Velocities are for the γ ray of 77.3 keV. The splitting has the sign of eQVzz, for the ground level's tabulated quadrupole moment Q of +547 mb (Stone, IAEA, INDC(NDS)-0833, 2021). A site's number counts its element's sites in the structure's order.", "At Au1 the isomer shift comes out as +3.16 mm/s.", "At Au2 the isomer shift comes out as +5.23 mm/s.", "By Löwdin's projections in the DFT code, Au1's d orbitals hold 9.75 electrons, and dxy + dx²−y² − (dxz + dyz)/2 − dz² is −0.02, with z along the axis of Vzz; Au2's d orbitals hold 9.74 electrons, and dxy + dx²−y² − (dxz + dyz)/2 − dz² is 0.00, with z along the axis of Vzz. These counts move charge from anions to cations, so they compare only between sites with like neighbours, and to about 0.03 electron. A positive imbalance makes Vzz more positive, but uneven p orbitals, which aren't counted, often outweigh it.", "The isomer shift is against a source in Pt, from the density at the nucleus by a straight line that is fitted to the measured shifts of 12 sites. It misses those by nearly a fifth of their range, so the shift isn't given as a value."]}, "run_times": {"this_property": ["r²SCAN single point with electric field gradients (7 atoms, 2,800 k-points): 36 s on 16 vCPUs (Intel Xeon).", "r²SCAN single point with electric field gradients on a coarser k-mesh as a check (7 atoms, 1,280 k-points): 98 s on 4 vCPUs (Intel Xeon).", "r²SCAN single point (7 atoms, 576 k-points): 48 s on 4 vCPUs (AMD EPYC).", "Together these used 19 vCPU-minutes."]}}